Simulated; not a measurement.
{"formula": "RhSeF", "space_group": "P3m1", "property": "effective masses", "method": {"name": "r²SCAN+rVV10 without spin–orbit coupling or phonons, as the bare bands' conductivity masses, averaged over each edge's carriers at 300 K", "program": "The DFT code and BoltzTraP2 26.3.1", "known_error": "We have no test on the edges of a gap that may lie between d levels, whose masses depend strongly on the functional."}, "notes": ["A carrier's mass is the harmonic mean over directions.", "The distance to the next band is the least at one k-point, among the states within 0.1 eV of the edge."], "caution": "Some of these results are doubtful; see the notes after them.", "values": {"electron_mass_mₑ": 1.1, "electron_masses_by_direction_mₑ": {"in the ab plane": 1.1, "along c": 1.3}, "electron_density_of_states_mass_mₑ": 1.8, "effective_density_of_conduction_states_at_300_K_per_cm3": 5.9e+19, "conduction_bottom_at": "K", "distance_to_the_next_conduction_band_eV": 1.21, "hole_mass_mₑ": 0.91, "hole_masses_by_direction_mₑ": {"in the ab plane": 1.4, "along c": 0.55}, "hole_density_of_states_mass_mₑ": 0.98, "effective_density_of_valence_states_at_300_K_per_cm3": 2.4e+19, "valence_top_at": "Γ", "distance_to_the_next_valence_band_eV": 1.55}, "structure": {"cell": {"a": 3.394, "c": 4.834}, "sites": [["Rh", "1a", 0, 0, 0], ["Se", "1b", "1/3", "2/3", 0.2677], ["F", "1c", "2/3", "1/3", 0.7602]], "relaxed_in": "r²SCAN+rVV10", "starting_structure": "a calculated one from the Open Quantum Materials Database"}, "ground_state": {"method": "r²SCAN+rVV10", "program": "dft", "energy_above_hull_meV_per_atom": 0, "magnetic_order": "none"}, "notes_on_the_results": {"notes": ["The gap of these bands, 1.00 eV, is well under HSE06's with spin–orbit coupling, 1.70, but HSE06 can overstate the gaps of such compounds, so either may be the nearer.", "The remaining notes are on the crystal's structure and ground state.", "In our tests on compounds of Rh, Ir, Pd, Pt or Au with oxygen or a halogen, so narrow a gap in r²SCAN+rVV10 was typically 45 to 65% narrower than HSE06's, which may itself be too wide."]}, "run_times": {"this_property": ["r²SCAN+rVV10 single point with band energies, 5 runs (3 atoms, 486 k-points): from 7 s (bands at 131 k-points) to 11 s (bands at 320 k-points) on 4 vCPUs (AMD EPYC), summing to 45 s.", "BoltzTraP2, band interpolation and Boltzmann transport (3 atoms, 2 bands, 534 irreducible k-points): 13 s on 4 vCPUs (Intel Xeon).", "Together these used 3.9 vCPU-minutes."]}}